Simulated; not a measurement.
{"formula": "Tl6O2Se", "space_group": "P31m", "property": "orbital make-up of the electronic states", "method": {"name": "r²SCAN+rVV10, with Löwdin's projections of the states", "program": "our DFT code", "known_error": "In our tests on 61 crystals, our DFT code and VASP agreed within 0.05 eV on a centre and 1 point on a share nine times in ten, but another choice of orbitals often changes a share by 10 to 60% of itself, and typically moves a centre by 0.1 eV, or by 0.3 for an early metal's d and 0.7 for a metal's p."}, "notes": ["Our DFT code projects the states on free atoms' orbitals, made orthogonal by Löwdin's method, and our own script averages over energy, so counts and shares are approximate.", "A shell's centre is the mean energy of the middle 80% of its filled states, over all its element's atoms, and its marks are the means around their 10% and 90% points. Its count includes its share of the bonds, so a formally empty shell has one too.", "What a shell has below the lowest energy that is counted, as in the 2s bands of N, O and F, is left out, so its count can be short.", "Energies are from the valence-band top, and states are counted down to −12 eV, or −17 for Tl 6s. A shell may have gaps between its marks, so its centre is a mean and needn't be a level. Weight in a distant band can pull a mark far out, and the centre too.", "The shares of the highest filled and the lowest empty state are means over any states that are degenerate with them. Those within 0.3 eV can differ, since a flatter band nearby can outweigh that state.", "The rest of the states lies in shells that aren't named, such as most elements' outer s, or in no orbital, as between the atoms.", "These states are calculated without spin–orbit coupling, which would split Se 4p and Tl 6p.", "The remaining notes are on the crystal's structure and ground state.", "Without spin–orbit coupling, a narrow gap in r²SCAN+rVV10 of a compound of Sb, Te, Hg or Tl can be too wide as well as too narrow.", "With spin–orbit coupling a gap in r²SCAN+rVV10 is usually too narrow, so it needn't be nearer the real one than the gap without."], "caution": "The crystal's structure or ground state is in some doubt; see the notes after the results.", "values": {"filled_shells": {"Tl 6s": {"electrons_per_atom": 1.6, "centre_eV": -4.6, "lower_mark_eV": -6.8, "upper_mark_eV": -0.9}, "Tl 6p": {"electrons_per_atom": 1.0, "centre_eV": -3.21, "lower_mark_eV": -7.0, "upper_mark_eV": -0.9}, "O 2p": {"electrons_per_atom": 4.9, "centre_eV": -2.47, "lower_mark_eV": -5.7, "upper_mark_eV": -0.9}, "Se 4p": {"electrons_per_atom": 4.5, "centre_eV": -2.1, "lower_mark_eV": -5.8, "upper_mark_eV": -0.6}}, "shares_within_0.3_eV_of_the_valence_band_top_percent": {"Tl 6s": 36, "Se 4p": 30, "O 2p": 19, "Tl 6p": 14, "the rest": 1}, "shares_within_0.3_eV_of_the_conduction_band_bottom_percent": {"Tl 6p": 77, "Tl 6s": 6, "O 2p": 5, "Se 4p": 1, "the rest": 11}, "shares_of_the_highest_filled_state_percent": {"Tl 6s": 40, "Se 4p": 29, "O 2p": 19, "Tl 6p": 11, "the rest": 1}, "shares_of_the_lowest_empty_state_percent": {"Tl 6p": 82, "O 2p": 6, "the rest": 12}}, "structure": {"cell": {"a": 6.461, "c": 6.373}, "sites": [["Tl", "3c", 0.3371, 0, 0], ["Tl", "3c", 0.5732, 0, 0.4843], ["O", "2b", "1/3", "2/3", 0.209], ["Se", "1a", 0, 0, 0.3442]], "relaxed_in": "r²SCAN+rVV10", "starting_structure": "a calculated one, made by putting other elements into a structure from the Materials Project or the Crystallography Open Database and relaxing it with the learned potential PET-OMat"}, "ground_state": {"method": "r²SCAN+rVV10", "program": "our DFT code", "energy_above_hull_meV_per_atom": 38, "magnetic_order": "none"}, "notes_on_the_results": {"notes": ["The remaining notes are on the crystal's structure and ground state.", "The crystal's relaxation moved far from the starting structure."]}, "run_times": {"this_property": ["Our DFT code, r²SCAN+rVV10 single point with density of states (9 atoms, 180 k-points, 900-point k-mesh for the density of states): 12 s on 16 vCPUs (AMD EPYC)."]}}